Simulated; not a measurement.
{"formula": "La2CoCu3As4", "space_group": "P-4m2", "property": "Bader charges", "method": {"name": "r²SCAN, with Bader's analysis of the density", "program": "our DFT code", "known_error": "In our tests on over 100 crystals, our DFT code's and VASP's mean charges of an element differed by 0.01 e in the median, and by about 0.3 e at most, in perchlorates, where our DFT code's match a calculation with all the electrons."}, "notes": ["Sites are numbered by element in the order of the structure's list, and are given only where an element's atoms differ by 0.05 e or more.", "A Bader charge is not an oxidation state: in a salt it's usually smaller, and in an alloy it also counts how the atoms share the space.", "Our own script averages the atoms' charges, and gives any maximum of the density on a bond between two like atoms of a non-metal or metalloid to those atoms.", "Electrons between the atoms, as in an electride, count as an atom's unless the density has a maximum there.", "The remaining notes are on the crystal's structure and ground state.", "r²SCAN puts the magnetic metals Cr, Fe and Co too low in energy beside many of their compounds, so one that has been made can seem unstable, most of all where that element is among its competing phases.", "r²SCAN can give a metal moments that are too large, or that the real one lacks, and can choose the wrong order."], "caution": "The crystal's structure or ground state is in some doubt; see the notes after the results.", "values": {"mean_charges_e": {"La": 1.58, "Co": 0.01, "Cu": 0.02, "As": -0.81}, "charges_of_unlike_sites_e": {"Cu1": 0.06, "Cu2": 0.0, "As1": -0.63, "As2": -0.63, "As3": -0.98}, "mean_basin_volumes_Å3": {"La": 21.3, "Co": 14.2, "Cu": 13.4, "As": 21.1}}, "structure": {"cell": {"a": 4.305, "c": 9.776}, "sites": [["La", "2g", 0, 0.5, 0.2445], ["Co", "1a", 0, 0, 0], ["Cu", "1b", 0.5, 0.5, 0], ["Cu", "2g", 0, 0.5, 0.6244], ["As", "1c", 0.5, 0.5, 0.5], ["As", "1d", 0, 0, 0.5], ["As", "2g", 0, 0.5, 0.8712]], "relaxed_in": "r²SCAN", "starting_structure": "a calculated one from the Alexandria database"}, "ground_state": {"method": "r²SCAN", "program": "our DFT code", "energy_above_hull_meV_per_atom": 114, "magnetic_order": "antiferromagnetic"}, "notes_on_the_results": {"notes": ["The remaining notes are on the crystal's structure and ground state.", "In its magnetic order, a distortion shifts atoms by up to 0.01 Å, which is averaged out in the structure that is given."]}, "run_times": {"this_property": ["Our DFT code, r²SCAN single point with Bader charges (20 atoms, 256 k-points, spin-polarised): 3.1 min on 16 vCPUs (Intel Xeon)."]}}